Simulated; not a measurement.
{"formula": "YPdGa", "space_group": "Pnma", "property": "orbital make-up of the electronic states", "method": {"name": "r²SCAN, with Löwdin's projections of the states", "program": "our DFT code", "known_error": "In our tests on 61 crystals, our DFT code and VASP agreed within 0.05 eV on a centre and 1 point on a share nine times in ten, but another choice of orbitals often changes a share by 10 to 60% of itself, and typically moves a centre by 0.1 eV, or by 0.3 for an early metal's d and 0.7 for a metal's p."}, "notes": ["Our DFT code projects the states on free atoms' orbitals, made orthogonal by Löwdin's method, and our own script averages over energy, so counts and shares are approximate.", "A shell's centre is the mean energy of the middle 80% of its filled states, over all its element's atoms, and its marks are the means around their 10% and 90% points. Its count includes its share of the bonds, so a formally empty shell has one too.", "Energies are from the Fermi level, and states are counted down to −12 eV, or −17 for Y 4d, Ga 4s and Ga 4p. A shell may have gaps between its marks, so its centre is a mean and needn't be a level. Weight in a distant band can pull a mark far out, and the centre too.", "Densities of states are of both spins, and are converged to about 5%, except beside narrow peaks and in dips. Those at the Fermi level are averaged over about 0.1 eV, so beside a steep edge they take in its tail.", "The rest of the states lies in shells that aren't named, such as most elements' outer s, or in no orbital, as between the atoms. Most metals' empty p shells aren't projected on, so their neighbours' counts and shares take in part of that weight.", "The d shell of Y is wide enough to take in part of the neighbours' states, so its weight in the filled states and at the Fermi level can be too high."], "caution": "The crystal's structure or ground state is in some doubt; see the notes after the results.", "structure": {"cell": {"a": 6.985, "b": 4.459, "c": 7.551}, "sites": [["Y", "4c", 0.0147, 0.25, 0.202], ["Pd", "4c", 0.2889, 0.25, 0.9086], ["Ga", "4c", 0.1829, 0.25, 0.5797]], "relaxed_in": "r²SCAN", "starting_structure": "a calculated one from the Materials Project"}, "values": {"filled_shells": {"Y 4d": {"electrons_per_atom": 2.0, "centre_eV": -2.41, "lower_mark_eV": -6.2, "upper_mark_eV": -0.3}, "Pd 4d": {"electrons_per_atom": 9.2, "centre_eV": -3.51, "lower_mark_eV": -4.5, "upper_mark_eV": -2.4}, "Ga 4s": {"electrons_per_atom": 1.2, "centre_eV": -6.6, "lower_mark_eV": -8.0, "upper_mark_eV": -2.0}, "Ga 4p": {"electrons_per_atom": 2.4, "centre_eV": -2.39, "lower_mark_eV": -4.8, "upper_mark_eV": -0.3}}, "states_at_the_fermi_level_per_eV_per_atom": 0.56, "mean_states_per_eV_per_atom_in_ranges_from_the_fermi_level": {"−1.5 to 0 eV": 0.53, "−0.3 to 0 eV": 0.57, "0 to 0.3 eV": 0.56, "0 to 1.5 eV": 0.58}, "shares_at_the_fermi_level_percent": {"Ga 4p": 40, "Y 4d": 38, "Pd 4d": 11, "Ga 4s": 2, "the rest": 8}, "states_at_the_fermi_level_per_eV_per_atom_of_its_element": {"Y 4d": 0.64, "Pd 4d": 0.19, "Ga 4s": 0.041, "Ga 4p": 0.66}}, "ground_state": {"method": "r²SCAN", "program": "our DFT code", "energy_above_hull_meV_per_atom": 0, "magnetic_order": "none"}, "notes_on_the_results": {"notes": ["Within 1.5 eV of the Fermi level the density of states, per eV and atom and averaged over about 0.1 eV, is highest (0.87) at +1.30 eV. Within 1.5 eV of the Fermi level it is lowest (0.29) at −1.40 eV.", "The remaining notes are on the crystal's structure and ground state.", "Learned potentials relaxed some other structures of this formula and put them higher, and DFT didn't calculate them, so one may still be lower."]}, "run_times": {"this_property": ["Our DFT code, r²SCAN single point with density of states (12 atoms, 200 k-points, 1,350-point k-mesh for the density of states): 28 s on 16 vCPUs (AMD EPYC)."]}}